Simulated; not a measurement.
{"formula": "K2MnH5", "space_group": "P4/mmm", "property": "Bader charges", "method": {"name": "r²SCAN, with Bader's analysis of the density", "program": "our DFT code", "known_error": "In our tests on over 100 crystals, our DFT code's and VASP's mean charges of an element differed by 0.01 e in the median, and by about 0.3 e at most, in perchlorates, where our DFT code's match a calculation with all the electrons."}, "notes": ["A Bader charge is not an oxidation state: in a salt it's usually smaller, and in an alloy it also counts how the atoms share the space.", "Our own script averages the atoms' charges, and gives any maximum of the density on a bond between two like atoms of a non-metal or metalloid to those atoms.", "The remaining notes are on the crystal's structure and ground state.", "r²SCAN can choose the wrong magnetic order, or give one to a crystal that really has none."], "caution": "The crystal's structure or ground state is in some doubt; see the notes after the results.", "structure": {"cell": {"a": 5.76, "c": 3.892}, "sites": [["K", "2e", 0, 0.5, 0.5], ["Mn", "1a", 0, 0, 0], ["H", "1b", 0, 0, 0.5], ["H", "4j", 0.2077, 0.2077, 0]], "relaxed_in": "r²SCAN", "starting_structure": "a calculated one, made by putting other elements into a structure from the Materials Project or the Crystallography Open Database and relaxing it with the learned potential PET-OMat"}, "values": {"mean_charges_e": {"K": 0.82, "Mn": 1.13, "H": -0.55}, "mean_basin_volumes_Å3": {"K": 21.7, "Mn": 11.8, "H": 12.6}}, "ground_state": {"method": "r²SCAN", "program": "our DFT code", "energy_above_hull_meV_per_atom": 9, "magnetic_order": "antiferromagnetic"}, "notes_on_the_results": {"notes": ["The basins leave out 8% of the cell, where the density is under 0.001 electrons per bohr³.", "The remaining notes are on the crystal's structure and ground state.", "In rougher runs, whose k-points may differ, another magnetic order lies only 1.0 meV per Mn above the one that is given, and has a gap in r²SCAN that is about 0.6 eV narrower.", "Without a U, the gap in r²SCAN of a compound with moments on an open d shell can be several times too narrow."]}, "run_times": {"this_property": ["Our DFT code, r²SCAN single point with Bader charges (16 atoms, 192 k-points, spin-polarised): 9 s on 16 vCPUs (AMD EPYC)."]}}